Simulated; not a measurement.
{"formula": "WSeS", "space_group": "P-6m2", "property": "point defect", "of": {"defect": "S vacancy"}, "method": {"name": "DD-RSH-CAM supercell at one k-point, with the atoms held where r²SCAN+rVV10 left them after a search in PBEsol, and corrected for its size", "program": "VASP 6.6.1, with our DFT code for the band gap and the permittivities, and pydefect 0.10.1 for the correction", "known_error": "Seven anion vacancies' levels were 0.2 eV from measured ones on average."}, "notes": ["Charges from +2 to −2 were calculated, in a supercell of 54 atoms whose images lie 9.7 Å apart. There, at one mean-value k-point, away from Γ, VASP relaxed nine defect structures with PBEsol, and then, with r²SCAN+rVV10, the best at each charge that the defect held. A relaxation stops, often at its first step in the second functional, once it is predicted to gain under 4 meV more in the first or 8 meV in the second, and that gain is counted. One that runs out of steps may have up to 50 meV left. The size correction (after Kumagai and Oba) uses a static permittivity of 6.0 to 14.1 by axis.", "The remaining notes are on the crystal's structure and ground state.", "With spin–orbit coupling a gap in r²SCAN+rVV10 is usually too narrow, so it needn't be nearer the real one than the gap without."], "caution": "The crystal's structure or ground state is in some doubt; see the notes after the results.", "values": {"host_band_gap_eV": 1.25, "stable_charges": [0, -1], "transition_levels": [{"charges": "0/-1", "above_valence_band_eV": 1.0, "below_conduction_band_eV": 0.25}]}, "structure": {"cell": {"a": 3.232, "c": 12.826}, "sites": [["W", "1a", 0, 0, 0], ["W", "1d", "1/3", "2/3", 0.5], ["Se", "2g", 0, 0, 0.3682], ["S", "2h", "1/3", "2/3", 0.1203]], "relaxed_in": "r²SCAN+rVV10", "starting_structure": "a calculated one from the Alexandria database"}, "ground_state": {"method": "r²SCAN+rVV10", "program": "our DFT code", "energy_above_hull_meV_per_atom": 13, "magnetic_order": "none"}, "notes_on_the_results": {"notes": ["VASP then ran DD-RSH-CAM on two of the defect's structures and on the perfect cell, with the atoms held. Those are the states that were stable in r²SCAN or might become so, and the hybrid hasn't tested any other charge. The valence-band top is the perfect cell's highest level, moved by r²SCAN's step from its k-point to the true top, and the gap of 1.2 eV is DD-RSH-CAM's by our DFT code. These values leave out spin–orbit coupling, which narrows the ground state's gap by 0.11 eV. DD-RSH-CAM's share of exact exchange falls from 100% at short range to 9% at long range, which is the inverse of the crystal's electronic permittivity, and is half way between at 0.4 Å. Where a band edge is made of d levels whose shell isn't full, DD-RSH-CAM's gap can be far too wide: by 1 to 3 eV in the monoxides from MnO to NiO (Liu et al., 2020, J. Phys.: Condens. Matter 32, 015502). In our tests it is 0.7 eV too wide in TiO₂, whose shell is empty, and in LiCoO₂, whose cobalt has no moment, it is 6.5 eV where HSE06 gives 4.2.", "As the Fermi level rises through the gap, the defect's charge goes from 0 to −1. (0/−1) lies 1.00 eV above the valence-band top and 0.25 eV below the conduction-band bottom. No positive state was found to be stable in the gap.", "Counting from the valence-band top, the study from r²SCAN+rVV10's energies, in HSE06's gap of 1.2 eV, has (0/−1) at 0.95 eV. That puts (0/−1) 0.22 eV below HSE06's conduction-band bottom.", "At a charge of 0, its 3 nearest W (at first 2.42 Å away) move about 0.05 Å inwards. At a charge of −1, with one unpaired electron and 76% of the atoms' spin on two W, its 3 nearest W (at first 2.42 Å away) move by under 0.05 Å on average.", "The remaining notes are on the crystal's structure and ground state.", "The crystal's relaxation began in space group P3m1 with 6 atoms in the primitive cell, and ended within 0.03 Å of the higher symmetry of space group P-6m2.", "At its size, the gap in r²SCAN+rVV10 is typically 20 to 40% too narrow, by our tests, and can be under half the real one."]}, "run_times": {"this_property": ["Our DFT code, r²SCAN DFPT permittivity and Born charges with their ground state (6 atoms, 300 k-points, further k-points of its own for the field's response): 14 s on 16 vCPUs (AMD EPYC).", "Our DFT code, RPA@r²SCAN dielectric matrix at one q-point with its ground state (6 atoms, 9 k-points, 1,041 empty bands, 150 eV screening cutoff): 14 s on 16 vCPUs (AMD EPYC).", "Our DFT code, DD-RSH-CAM single point, 2 runs (6 atoms, 243 k-points): 35 to 55 s each on 16 vCPUs (AMD EPYC).", "Our DFT code, DD-RSH-CAM's screened stand-in single point with band energies (6 atoms, 243 k-points, bands at 1 k-point): 45 s on 16 vCPUs (AMD EPYC).", "Our DFT code, r²SCAN single point, 2 runs (6 atoms): 5 s (98 k-points) and 6 s (432 k-points) on 4 vCPUs (AMD EPYC).", "Our DFT code, r²SCAN single point with band energies, 3 runs (6 atoms): from 6 s (243 k-points, bands at 4 k-points) to 14 s (300 k-points, bands at 124 k-points) on 4 vCPUs (AMD EPYC), summing to 28 s.", "Our DFT code, HSE06 single point with band energies (6 atoms, 243 k-points, bands at 1 k-point): 45 s on 16 vCPUs (AMD EPYC).", "Our DFT code, HSE06 single point (6 atoms, 243 k-points): 25 s on 16 vCPUs (AMD EPYC).", "Our DFT code, r²SCAN DFPT Γ-point phonons, permittivity and Born charges with their ground state (6 atoms, 300 k-points, further k-points of its own for the field's response): 20 s on 16 vCPUs (AMD EPYC).", "pydefect, finite-size charge corrections, 10 runs: 2 to 3 s each on 4 vCPUs, summing to 26 s.", "Its runs, timed or not, include those on the perfect crystal, and the semilocal search for the defect's structures."]}}